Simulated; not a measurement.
{"formula": "CuAl2", "space_group": "I4/mcm", "property": "dilute substitutional solute", "of": {"solute": "Mg"}, "method": {"name": "r²SCAN supercell, relaxed in a fixed cell and corrected for its strain", "program": "dft", "known_error": "In pure non-magnetic metals, plain r²SCAN missed 22 measured heats of solution by 0.13 eV on average and up to 0.5, 32 changes of volume by 0.6 Å³ and up to 3.8, with transition metals' the worst, and 18 bindings with a vacancy by 0.07 eV and up to 0.2, and all three heats at saturation were 0.3 to 0.7 eV too high; no compound was checked."}, "notes": ["One atom of Mg took the place of one of Al or Cu in a supercell of 48 atoms that repeats every 9.6 Å, and the atoms were relaxed in the fixed cell. Each of two unlike sites was calculated.", "The remaining notes are on the crystal's structure and ground state.", "A real form can lie above another if it is made at high pressure or temperature. DFT can also misrank two forms, as r²SCAN puts rutile above anatase, and hcp Co above bcc."], "values": {"replaces": "Al", "heat_of_solution_from_its_element_eV": 0.16, "chemical_potential_of_the_replaced_atom_for_that_heat_from_its_element_eV": 0.0, "heat_of_solution_at_saturation_eV": 0.45, "change_of_volume_Å3_per_solute_atom": 4.2, "strongest_binding_with_a_neighbouring_vacancy_that_is_not_rare_at_that_chemical_potential_eV": 0.01, "that_vacancy_is_of": "Cu"}, "structure": {"cell": {"a": 5.997, "c": 4.805}, "sites": [["Cu", "4a", 0, 0, 0.25], ["Al", "8h", 0.1594, 0.6594, 0]], "relaxed_in": "r²SCAN", "starting_structure": "a measured one from the Crystallography Open Database"}, "ground_state": {"method": "r²SCAN", "program": "dft", "energy_above_hull_meV_per_atom": 52, "magnetic_order": "none"}, "notes_on_the_results": {"notes": ["Its heat of solution on Al is 0.16 eV, counted from hcp Mg (space group P6_3/mmc). That is for the growth of the host that favours the solute most, with a chemical potential, counted from the element at 0 K, of 0.00 eV for Al, in equilibrium with elemental Al. The heat would be 1.27 eV on Cu, in the growth that favours each. At saturation the heat on Al is 0.45 eV, with chemical potentials, counted from the elements at 0 K, of −0.29 eV for Mg and 0.00 eV for Al, in equilibrium with elemental Al, solid Cu₂Al₃ from the Materials Project and solid MgCuAl₂ from the Materials Project. The higher the heat at saturation, the less dissolves.", "With the Mg on Al, relaxing moves the nearest atoms: 4 Cu by 0.04 Å outwards; 3 Al by 0.01 to 0.24 Å outwards. The Mg ends 0.09 Å off the site, and as nearest neighbours has 4 Cu at 2.62 Å and 7 Al at 2.86 to 3.04 Å. By the cell's stress and the host's bulk modulus, each atom of Mg would swell the crystal by 4.2 Å³, or 29% of a mean atom's volume. This state has no moments, and no run started with one on the solute.", "On Cu the Mg would change the volume by +11.9 Å³, and has 2 Cu at 2.40 Å and 8 Al at 2.68 Å.", "Its binding energy with a vacancy of Cu at 2.56 Å is 0.01 eV, which is too little to tell from none. There the Mg, which is on Al, moves 0.10 Å towards the empty site. With other neighbours it is 0.54 eV for Al at 2.70 Å, 0.11 eV for Al at 2.85 Å, −0.06 eV for Al at 3.07 Å and −0.07 eV for Al at 3.19 Å, and no more for the rest. Each is counted from the solute and the vacancy in cells of their own, with every cell corrected for its strain. A lone vacancy takes 0.64 eV on Cu and 1.35 eV on Al, in the growth for which the heat of solution is given. The vacancies' order may differ at other chemical potentials. No other form of a vacancy was sought, such as one in which another element's atom has moved in or two neighbours have bonded, and that can be much cheaper. A kind that takes over 0.3 eV more than the cheapest is rare, and its binding doesn't count.", "No site between the atoms was calculated. Each cell without a vacancy was relaxed again after the Mg had been pushed 0.3 Å off its place, so that no symmetry could hold it. That gained no more than 0.02 eV. The cells with a vacancy kept their starting symmetry. A lower form may still have been missed. Zero-point motion and the entropy of vibrations are left out.", "The remaining notes are on the crystal's structure and ground state.", "The crystal lies 52 meV per atom above another structure of this formula, one from the Materials Project in space group Fm-3m."]}, "run_times": {"this_property": ["Choice of a supercell: 2 s on 16 vCPUs (Intel Xeon).", "r²SCAN single point, 3 runs (6 atoms, 12×12×12 k-mesh): 9 to 13 s each on 4 vCPUs, summing to 32 s.", "r²SCAN single point, 20 runs: from 26 s (47 atoms, 3×3×3 k-mesh, spin-polarised) to 3.0 min (47 atoms, 6×6×6 k-mesh) on 16 vCPUs (AMD EPYC), summing to 24 min.", "r²SCAN relaxation in a fixed cell, 22 runs (3×3×3 k-mesh): from 16 s (48 atoms, 6 steps) to 2.7 min (48 atoms, 4 steps) on 16 vCPUs, summing to 14 min.", "Together these used 10 vCPU-hours.", "Its runs, timed or not, include those on the perfect crystal, but not any shared ones behind its elements' energies and its competing phases."]}}